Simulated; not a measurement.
{"formula": "La6P5F", "space_group": "C2/m", "property": "electric field gradients and quadrupole couplings", "method": {"name": "r²SCAN+rVV10", "program": "dft", "known_error": "In our tests on 74 crystals, 83 quadrupole couplings of various elements lay typically 10% from the measured ones, and within 25% four times in five, though small ones can be far off."}, "notes": ["The gradients are for atoms at rest. Vzz is the tensor's principal value of largest size. A coupling is the size of eQVzz/h, for the isotope's tabulated quadrupole moment Q (Stone, IAEA, INDC(NDS)-0833, 2021). A site's number counts its element's sites in the structure's order."], "caution": "Some of these results are doubtful; see the notes after them.", "structure": {"cell": {"a": 7.28, "b": 12.608, "c": 7.281, "beta": 109.53}, "sites": [["La", "4i", 0.2482, 0, 0.7528], ["La", "8j", 0.2491, 0.1675, 0.2496], ["P", "2a", 0, 0, 0], ["P", "4g", 0, 0.3319, 0], ["P", "4h", 0, 0.1665, 0.5], ["F", "2d", 0, 0.5, 0.5]], "relaxed_in": "r²SCAN+rVV10", "starting_structure": "a calculated one from the Alexandria database"}, "values": {"sites": {"La1": {"Vzz_1e21_V_per_m2": 16.5, "asymmetry": 0.01, "Vzz_axis": "along its bonds to F and P", "isotope": "139La", "quadrupole_coupling_size_MHz": 82.3, "highest_NQR_line_MHz": 17.6}, "La2": {"Vzz_1e21_V_per_m2": 16.5, "asymmetry": 0.01, "Vzz_axis": "along its bonds to F and P", "isotope": "139La", "quadrupole_coupling_size_MHz": 82.2, "highest_NQR_line_MHz": 17.6}, "P1": {"Vzz_1e21_V_per_m2": 0.81, "asymmetry": 0.18}, "P2": {"Vzz_1e21_V_per_m2": 0.51, "asymmetry": 0.64}, "P3": {"Vzz_1e21_V_per_m2": -0.58, "asymmetry": 0.05}, "F": {"Vzz_1e21_V_per_m2": null}}}, "ground_state": {"method": "r²SCAN+rVV10", "program": "dft", "energy_above_hull_meV_per_atom": 6, "magnetic_order": "none"}, "notes_on_the_results": {"notes": ["In 10²¹ V/m², Vzz comes out as −0.04 (asymmetry 0.33) at F. That isn't given as a value, since it changes much with the k-points.", "At P1, P2 and P3, a coarser mesh of k-points may change the gradient by up to a quarter, or by 0.04 × 10²¹ V/m² where it is small."]}, "run_times": {"this_property": ["r²SCAN+rVV10 single point with electric field gradients, 2 runs (12 atoms): 22 s (600 k-points) and 22 s (288 k-points) on 16 vCPUs."]}}